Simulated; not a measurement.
{"formula": "Ra4Nb3VO12", "space_group": "Im-3m", "property": "magnetic ordering temperature, exchange couplings and magnons", "method": {"name": "r²SCAN linear response, with a classical Monte Carlo", "program": "The DFT code and UppASD 6.0.2"}, "notes": ["The spins are turned slightly, with all the electrons free to relax, and the energy is mapped on E = −Σ J e·e over pairs of unit vectors, so a positive J favours parallel spins.", "The response leaves out the U with which the crystal was relaxed.", "The Curie–Weiss temperature is much rougher than an ordering temperature, and can have the wrong sign where couplings compete.", "A coupling's neighbours are the number of such pairs that an atom of its first site has, on average.", "The values leave out spin–orbit coupling.", "The remaining notes are on the crystal's structure and ground state.", "Nearly all the compounds of Ra from which the hull is built are copies of like elements' compounds, so a missing competing phase is likelier than usual.", "r²SCAN+U can choose the wrong magnetic order, or give one to a crystal that really has none."], "caution": "Some of these results are doubtful; see the notes after them.", "structure": {"cell": {"a": 8.285}, "sites": [["Ra", "8c", 0.25, 0.25, 0.25], ["Nb", "6b", 0, 0.5, 0.5], ["V", "2a", 0, 0, 0], ["O", "12d", 0.25, 0, 0.5], ["O", "12e", 0.2611, 0, 0]], "relaxed_in": "r²SCAN+U (U = 1 eV on V)", "starting_structure": "a guess, made by putting other elements into another crystal's structure, with its cell estimated from like compounds, by learned potentials and a fit to DFT's volumes"}, "values": {"curie_temperature_K": 242, "mean_field_temperature_K": 304, "curie_weiss_temperature_K": 304, "model_keeps_the_order": true, "magnon_bandwidth_meV": 129, "mean_spins_with_what_they_induce_μB": {"V": 2.0}, "chief_couplings": [{"pair": "V–V", "distance_Å": 7.17, "neighbours": 8, "J_meV": 0.6}, {"pair": "V–V", "distance_Å": 8.28, "neighbours": 6, "J_meV": 10.5}, {"pair": "V–V", "distance_Å": 11.72, "neighbours": 12, "J_meV": 1.3}, {"pair": "V–V", "distance_Å": 16.57, "neighbours": 6, "J_meV": -0.9}]}, "ground_state": {"method": "r²SCAN+U", "program": "dft", "energy_above_hull_meV_per_atom": 17, "magnetic_order": "ferromagnetic"}, "notes_on_the_results": {"notes": ["An oxide or a halide without a gap is often a false metal, whose couplings can be far from the real crystal's.", "In this calculation it is a metal. The moment on Nb (0.12 μB) counts as induced, and not as a spin. Induced moments are by Hirshfeld's partitioning.", "All of one atom's couplings add up to: V +78.6 meV. The model fades them out between 12 and 24 Å, and each sum is of the faded ones, though the chief couplings are given whole.", "In the model this order is stable against every small turn, so no spiral, canting or other order lies lower.", "The magnons are from linear spin-wave theory without anisotropy, and the stiffness D of ħω = Dq² is 895 meV Å². That is an exchange stiffness A of 2.5 pJ/m. But the long waves depend too much on distant couplings for that to be given as a value. The higher magnons would be broadened by the electrons' spin flips.", "The response is on a k-mesh of 343 points, with a smearing of 0.1 eV.", "A metal's distant couplings converge slowly. In our test on 142 metals of up to 16 atoms, by the force theorem, a k-mesh 1.5 times as fine, with the couplings faded out by 36 Å, changed the mean-field temperature by a median 1%. It changed those stiffnesses and magnon speeds that we would give as values by a median 3%, and one in ten by over 14%, and it reversed the order's stability against small turns in 9 of the metals.", "The remaining notes are on the crystal's structure and ground state.", "The V ions lie on a symmetry axis and, by a rough count from the net moment, may have their d level partly filled. Uniform strains that split it led to no clearly lower state, but no run started from a Jahn–Teller distortion that alternates from ion to ion. So r²SCAN+U could have missed a gap that needs such a distortion, or an order of the orbitals or charges.", "The ground state's Fermi level lies about 0.4 eV above a gap of about 0.3 eV, with 1 electron between them for every 20 atoms.", "The crystal comes out as a metal with its U, which suits insulators: a U favours moments, and an order of charges or orbitals that would open a gap can be missed."]}, "run_times": {"this_property": ["r²SCAN single point (20 atoms, 4×4×4 k-mesh, spin-polarised, light settings): 26 s on 4 vCPUs (Intel Xeon).", "r²SCAN single point with exchange couplings (20 atoms, 7×7×7 k-mesh, spin-polarised): 4.8 min on 8 vCPUs (Intel Xeon).", "UppASD, classical Heisenberg Monte Carlo temperature scan with the model's ground state and spin waves (1 spin and 90 couplings per cell, supercells of some thousands of spins): 2.5 min on 2 vCPUs (AMD EPYC).", "Together these used 45 vCPU-minutes."]}}